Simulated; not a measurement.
{"formula": "La2PdPt3P4", "space_group": "P-4m2", "property": "optical response and colour of a metal", "method": {"name": "r²SCAN", "program": "dft", "known_error": "In our tests on 21 metals, its reflectance near 633 nm missed the measured one by 4 percentage points in the median, but by 19 to 28 in copper, TiN and AuAl₂, and in an earlier test by 38 in VN."}, "notes": ["The spectrum is that of independent particles, without local fields or spin–orbit coupling. The free electrons' damping isn't calculated, but taken as 0.1 eV. The transitions between bands are smeared by 0.1 eV, and their lifetimes, which would smooth peaks and dips, are left out.", "A reflectance is a flat surface's at normal incidence, and the colour is that of its mirror reflection in daylight. They and ε are means over polarisations. The film is free-standing and has that mean ε, and the sunlight is AM1.5G. The sphere is far smaller than the wavelength, and a value for a range is a mean over photon energy.", "r²SCAN misplaces the f levels of La, so the transitions from or to them are unreliable.", "The lowest plasmon is taken as the first energy at which ε₁ rises through zero with an ε₂ under 2, or under 5 if that zero is sharp. The strongest peak of energy loss can lie far higher. Over 8 eV ε₁ often grazes zero, so the plasmon can be many eV wide, and another zero could have counted. Its energy hasn't been tested against measurement."], "values": {"unscreened_plasma_energy_of_free_electrons_eV": 3.79, "least_unscreened_plasma_energy_over_polarisations_eV": 2.81, "polarisation_of_plasmon_and_onset": "across c", "lowest_plasmon_eV": 16.91, "interband_onset_eV": null, "reflectance_percent": {"450 nm": 43, "550 nm": 41, "633 nm": 45, "650 nm": 45}, "permittivity_at_633_nm": {"ε1": 3.1, "ε2": 15}, "interband_ε2": {"0.5 eV": 35, "0.75 eV": 31, "1 eV": 29, "1.25 eV": 22, "1.5 eV": 15, "2 eV": 14, "3 eV": 12, "5 eV": 8.8}, "colour_CIELAB": {"L*": 71, "a*": 3, "b*": -2, "C*": 3}, "sunlight_absorbed_by_an_opaque_piece_percent": 49, "daylight_through_a_10_nm_film_percent": 33, "width_of_hyperbolic_range_eV": 0.0, "absorption_of_a_small_sphere_in_water_um2_per_um3": {"400 to 700 nm": 15, "700 to 1350 nm": 7.6}, "mean_interband_ε2_from_800_to_2500_nm": 26}, "structure": {"cell": {"a": 4.351, "c": 9.524}, "sites": [["La", "2g", 0, 0.5, 0.2518], ["Pd", "1a", 0, 0, 0], ["Pt", "1b", 0.5, 0.5, 0], ["Pt", "2g", 0, 0.5, 0.6108], ["P", "1c", 0.5, 0.5, 0.5], ["P", "1d", 0, 0, 0.5], ["P", "2g", 0, 0.5, 0.8667]], "relaxed_in": "r²SCAN", "starting_structure": "a calculated one from the Alexandria database"}, "ground_state": {"method": "r²SCAN", "program": "dft", "energy_above_hull_meV_per_atom": 59, "magnetic_order": "none"}, "notes_on_the_results": {"notes": ["The free electrons' plasma energy is 3.79 eV (4.2 across c and 2.8 along c). The plasmon is given for light polarised across c, where the crystal conducts best. That polarisation's ε₁ first rises through zero at 1.56 eV, but with an ε₂ of 12 that is too damped to count as a plasmon. The lowest zero that is sharp, or has little loss, is the plasmon at 16.91 eV.", "For light polarised across c, the ε₂ of the transitions between bands is already over 1 at 0.3 eV, the lowest energy that is looked at, so no onset is given. A clear window, in which it stays under 1 just above the plasmon, is looked for only where the plasmon lies under 5 eV.", "At 633 nm, depending on the polarisation, it reflects 43% across c and 50% along c, a contrast of 6 points by the unrounded values.", "The absorption of a small sphere of it in water has no strong, clear peak between 0.5 and 5 eV, but rises to 49 μm² per μm³ by 5 eV. The sphere's plasmon needs ε₁ near −3.5 and a small ε₂.", "From 0.55 eV to 1.37 eV, ε₁ is negative for one polarisation and positive for another, and that is the widest of several such stretches. But to count as hyperbolic it has to be larger in size than ε₂ in both, and no such range is 0.05 eV wide. Within that stretch it comes nearest at 0.69 eV, where ε is −19 + 41i across c and 11 + 24i along c."]}, "run_times": {"this_property": ["r²SCAN single point with independent-particle optics (10 atoms, 384 k-points, 192-point k-mesh for the optics, 156 bands, k·p interpolation between the k-points): 2.6 min on 4 vCPUs (AMD EPYC)."]}}